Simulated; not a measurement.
{"formula": "RbCe2Se6", "space_group": "Immm", "property": "Bader charges", "method": {"name": "r²SCAN+rVV10, with Bader's analysis of the density", "program": "our DFT code", "known_error": "In our tests on over 100 crystals, our DFT code's and VASP's mean charges of an element differed by 0.01 e in the median, and by about 0.3 e at most, in perchlorates, where our DFT code's match a calculation with all the electrons."}, "notes": ["Sites are numbered by element in the order of the structure's list, and are given only where an element's atoms differ by 0.05 e or more.", "A Bader charge is not an oxidation state: in a salt it's usually smaller, and in an alloy it also counts how the atoms share the space.", "Our own script averages the atoms' charges, and gives any maximum of the density on a bond between two like atoms of a non-metal or metalloid to those atoms.", "Electrons between the atoms, as in an electride, count as an atom's unless the density has a maximum there.", "The remaining notes are on the crystal's structure and ground state.", "r²SCAN leaves the 4f electron of trivalent Ce at the Fermi level, which can make an insulator a metal. A partly filled 4f shell has several states in r²SCAN, and a calculation can end in one that is up to 0.1 eV per atom above the lowest.", "r²SCAN+rVV10 can give a metal moments that are too large, or that the real one lacks, and can choose the wrong order."], "caution": "The crystal's structure or ground state is in some doubt; see the notes after the results.", "values": {"mean_charges_e": {"Rb": 0.82, "Ce": 1.83, "Se": -0.75}, "charges_of_unlike_sites_e": {"Se1": -1.06, "Se2": -0.59}, "mean_basin_volumes_Å3": {"Rb": 28.1, "Ce": 19.4, "Se": 32.6}}, "structure": {"cell": {"a": 4.249, "b": 5.739, "c": 21.759}, "sites": [["Rb", "2a", 0, 0, 0], ["Ce", "4j", 0.5, 0, 0.3149], ["Se", "4i", 0, 0, 0.2226], ["Se", "8l", 0, 0.206, 0.3966]], "relaxed_in": "r²SCAN+rVV10", "starting_structure": "a calculated one, made by putting other elements into a structure from the Materials Project or the Crystallography Open Database and relaxing it with the learned potential PET-OMat"}, "ground_state": {"method": "r²SCAN+rVV10", "program": "our DFT code", "energy_above_hull_meV_per_atom": 0, "magnetic_order": "antiferromagnetic", "kind_of_order_is_decided_in_this_method": false}, "notes_on_the_results": {"notes": ["The remaining notes are on the crystal's structure and ground state.", "The magnetic order is undecided, since the lowest states are too close to rank with confidence."]}, "run_times": {"this_property": ["Our DFT code, r²SCAN+rVV10 single point with Bader charges (18 atoms, 196 k-points, spin-polarised): 68 s on 16 vCPUs (AMD EPYC)."]}}